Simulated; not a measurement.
{"property": "local vibrational modes of a defect", "host": "germanium", "formula": "Ge", "defect": "P on a site of Ge paired with P on a site of Ge", "symbol": "P_Ge–P_Ge", "charge": "0", "space_group_of_the_host": "Fd-3m", "series": ["Local modes of P on a site of Ge paired with another defect, in germanium", "Local modes of P_Ge–P_Ge in germanium, by charge", "Local modes of P_Ge–P_Ge(0) across hosts"], "method": "Every value is calculated by DFT, and not measured, in the plane-wave PAW program VASP 6.6.1, and is in the meta-GGA r²SCAN unless it's under another method's name. The cell has 64 sites, on the measured lattice (at 298 K, doi:10.1107/S0021889875010965), with a shifted 2×2×2 k-mesh, a cutoff of 500 eV and the PAW files Ge_d and P_GW. Each run began with a rough one in PBEsol. The form and spin that it starts from were the lowest at this charge in HSE06, in a search of many sites, shapes and spins in our DFT code, on an earlier build, in which this charge is stable for some Fermi levels. That leaves out states whose carrier spreads into the host's bands. Such a search misses a lower form in about 4% of cases. r²SCAN relaxed that start, and moved each light atom (P#2 and P#1) by ±0.02 Å along three axes. The other force constants began as the perfect supercell's in r²SCAN, with guessed springs for new bonds. Those that a local mode needs were then calculated, by further moves along it, until at least 95% of it lay along calculated moves. That analysis is by our own code. To compare methods, the GGAs PBEsol and RPBE were each set to relax the defect in that cell, and to move it there along the highest of those modes, up to three (only the highest of a degenerate set), allowing for a small change in their shape. All keep that one lattice. Each method's own would change its values. There is no dispersion term, spin–orbit coupling, temperature or zero-point expansion of the lattice.", "lab_check": "For modes of heavier atoms, r²SCAN passed a check against 45 measured lines in semiconductors, with none in an oxide. It found no mode for one. Its harmonic values of the rest were 2.0% off on average and 9% at worst, and its changes between defects in one host were 8% off, with the right sign in 269 of the 270 that were over 3%. HSE06 was about 2% off, and PBEsol and RPBE 3 to 4% too low. Over both H and heavier atoms, 45 isotope shifts were 4.6% off. Most of the measured lines were read in abstracts, reviews and tables, and no mode in a gap of the host's bands was among them.", "known_error": "No larger cell was tried in this host. In silicon, a cell of this size with this k-mesh mostly gave wavenumbers up to 3% lower than one of 216 sites, and another structure for H beside Pt or Ag. Harder PAW files at 950 eV changed 115 defects' modes by 0.5% on average and 7% at most. Moving every atom changed three defects' by at most 0.2%. A mode near a band's edge can count as local in one cell and not in another, and one can be missed if it's weakly localised, above all in a gap, or if it lies mostly on a displaced neighbour. Under 1,000 cm⁻¹ HSE06's values, which come from its forces, are now and then rough. ", "definitions": "A local mode here lies outside the perfect crystal's phonon bands (over 1% above their top, or in a gap and 2.5% clear of them), and has at least 30% of its kinetic energy on the light atoms and their neighbours. The defect's other atoms may have modes of their own, which are given apart, and only where they were calculated and lie over 2% above the bands. The point group is that of the atoms within about 3 Å of the defect, to 0.05 Å. Modes that it makes degenerate are given as one, at their mean, since the cell's shape and its k-points can split them, and can lower the point group too. Wavenumbers are harmonic unless they're called anharmonic, and are for each element's commonest isotope. Whether a mode shows in infrared absorption or Raman scattering isn't calculated. A light atom's force constants and own wavenumbers are with every other atom held, along its three principal axes, and aren't lines of a spectrum. Its quartiles are those of the wavenumbers among which its kinetic energy along that axis is shared once all atoms move. Inside the host's bands these are rough, since they rest mostly on the perfect crystal's force constants, and are no sharp lines. A small v is a vacancy.", "notes": ["In r²SCAN an empty level lies only 0.16 eV above a filled one of the same spin, which can soften its modes too much.", "A light atom's bond is 0.9% off that of the search, whose cell had 216 sites, so this cell may be too small for it.", "In a cell of 64 sites with one k-point the highest compared wavenumber moved by -6%, so the methods aren't compared there, and HSE06 wasn't run.", "Its values may then still depend on the cell's size and the k-points.", "PBEsol has no values, as by our test it relaxed to another structure, or put the unpaired electrons elsewhere.", "RPBE has no values, as by our test it relaxed to another structure, or put the unpaired electrons elsewhere."], "structure_in_r²SCAN": {"shape": "One P lies on a 4-fold site of Ge, with 3 Ge at 2.35 Å and 1 P at 2.81 Å. One P lies on a 4-fold site of Ge, with 3 Ge at 2.35 Å and 1 P at 2.81 Å. Those two atoms are 2.81 Å apart.", "point_group": "D3d", "atoms_Å": {"P#1": "0.000 0.000 0.000", "P#2": "-1.622 1.621 1.623", "Ge#3": "1.330 1.415 -1.330", "Ge#4": "-1.416 -1.330 -1.329", "Ge#5": "-2.953 0.208 2.954", "Ge#6": "-0.208 2.952 2.954", "Ge#7": "1.329 -1.330 1.416", "Ge#8": "-2.953 2.952 0.208"}, "largest_force_left_eV/Å": 0.009}, "electrons_in_r²SCAN": {"net_spin_μB": 0, "least_gap_within_one_spin_at_the_k_point_eV": 0.16, "energies_of_other_net_spins_above_it_unrelaxed_eV": {"2 μB": 0.32}}, "top_of_the_host's_phonon_bands_in_r²SCAN": "297 cm⁻¹, from the force constants of a perfect cell of 216 sites.", "local_modes": [{"r²SCAN_wavenumber_cm⁻¹": 356, "degeneracy": 2, "split_in_this_cell_into_cm⁻¹": [356, 356], "lies": "20% above the host's phonon bands", "motion": "It's shared by P#1 and P#2.", "shares_of_its_kinetic_energy": {"P#1": 0.41, "P#2": 0.35, "Ge#3": 0.04, "Ge#4": 0.04, "Ge#7": 0.04, "Ge#6": 0.03, "Ge#8": 0.03, "Ge#5": 0.03}}, {"r²SCAN_wavenumber_cm⁻¹": 352, "degeneracy": 2, "split_in_this_cell_into_cm⁻¹": [352, 352], "lies": "19% above the host's phonon bands", "motion": "It's shared by P#1 and P#2.", "shares_of_its_kinetic_energy": {"P#2": 0.4, "P#1": 0.34, "Ge#5": 0.04, "Ge#6": 0.04, "Ge#8": 0.04, "Ge#3": 0.04, "Ge#4": 0.04, "Ge#7": 0.04}}], "light_atoms_in_r²SCAN": [{"atom": "P#2", "neighbours_Å": {"Ge#5": 2.354, "Ge#6": 2.354, "Ge#8": 2.354, "P#1": 2.81}, "principal_axes": [{"axis": "0.76 0.64 0.12", "force_constant_eV/Å²": 11.5, "own_wavenumber_cm⁻¹": 317, "quartiles_cm⁻¹": [350, 350, 360]}, {"axis": "-0.30 0.51 -0.81", "force_constant_eV/Å²": 11.4, "own_wavenumber_cm⁻¹": 317, "quartiles_cm⁻¹": [350, 350, 360]}, {"axis": "0.58 -0.58 -0.58", "force_constant_eV/Å²": 2.77, "own_wavenumber_cm⁻¹": 156, "quartiles_cm⁻¹": [70, 150, 180]}]}, {"atom": "P#1", "neighbours_Å": {"Ge#3": 2.353, "Ge#4": 2.354, "Ge#7": 2.354, "P#2": 2.81}, "principal_axes": [{"axis": "0.66 0.75 -0.09", "force_constant_eV/Å²": 11.5, "own_wavenumber_cm⁻¹": 317, "quartiles_cm⁻¹": [350, 350, 360]}, {"axis": "-0.48 0.33 -0.81", "force_constant_eV/Å²": 11.5, "own_wavenumber_cm⁻¹": 317, "quartiles_cm⁻¹": [350, 350, 360]}, {"axis": "0.58 -0.58 -0.58", "force_constant_eV/Å²": 2.76, "own_wavenumber_cm⁻¹": 156, "quartiles_cm⁻¹": [70, 150, 180]}]}], "bonds_by_method_Å": {"mean from P#2 to Ge#5, Ge#6 and Ge#8": {"r²SCAN": 2.354}, "mean from P#1 to Ge#3, Ge#4 and Ge#7": {"r²SCAN": 2.354}}, "host_crystal": {"primitive_cell_Å": ["0.0000 2.8289 -2.8289", "-2.8285 -2.8288 0.0000", "0.0000 2.8289 2.8289"], "supercell_matrices": {"64 sites": [[2, 4, 2], [2, 0, 2], [2, 0, -2]]}}, "run_times": ["r²SCAN relaxation, force constants and local modes, in VASP, in the small cell, on a 2×2×2 k-mesh (64 atoms): 4,595 s on 32 vCPUs (AMD EPYC).", "r²SCAN relaxation and displacements, in VASP, in the small cell (64 atoms): 1,023 s on 16 vCPUs (AMD EPYC).", "PBEsol relaxation and displacements, in VASP, in the small cell, on a 2×2×2 k-mesh (64 atoms): 1,444 s on 32 vCPUs (Intel Xeon).", "RPBE relaxation and displacements, in VASP, in the small cell, on a 2×2×2 k-mesh (64 atoms): 1,088 s on 32 vCPUs (Intel Xeon).", "r²SCAN single point at another spin, in VASP, in the small cell, on a 2×2×2 k-mesh (64 atoms): 479 s on 32 vCPUs (Intel Xeon)."]}